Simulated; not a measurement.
{"formula": "FeGeOS", "space_group": "P2_12_12_1", "property": "band gap and magnetic moments under pressure", "method": {"name": "r²SCAN, from cells of slightly less and more volume with the shape and atoms relaxed, at 0 K", "program": "dft", "known_error": "In our tests of r²SCAN on nine mostly stiff crystals without moments, the gap's dE/d ln V was on average 1.0 eV from the measured one and its dE/dP 7 meV per GPa, though a soft crystal's error per GPa can be many times that, and those tests say nothing of a magnet's slopes."}, "notes": ["The remaining notes are on the crystal's structure and ground state.", "r²SCAN can choose the wrong magnetic order, or give one to a crystal that really has none."], "caution": "Some of these results are doubtful; see the notes after them.", "values": {"gap_slope_with_pressure_meV_per_GPa": null, "gap_slope_with_log_volume_eV": null, "least_direct_gap_slope_with_log_volume_eV": 1.21, "log_moment_slope_with_log_volume": 0.18, "hydrostatic_bulk_modulus_GPa": 45.5}, "structure": {"cell": {"a": 5.087, "b": 6.927, "c": 8.113}, "sites": [["Fe", "4a", 0.06, 0.1192, 0.087], ["Ge", "4a", 0.0638, 0.1459, 0.3938], ["O", "4a", 0.1136, 0.8504, 0.0098], ["S", "4a", 0.0787, 0.4018, 0.9313]], "relaxed_in": "r²SCAN", "starting_structure": "a calculated one from the Open Quantum Materials Database"}, "ground_state": {"method": "r²SCAN", "program": "dft", "energy_above_hull_meV_per_atom": 167, "band_gap_eV": 0.71, "magnetic_order": "antiferromagnetic"}, "notes_on_the_results": {"notes": ["With 2% less and more volume (steps of 0.02 in ln V), and the shape and atoms relaxed, in the same magnetic order, the pressure changes by +0.93 and −0.89 GPa, which is a bulk modulus of 45.5 GPa. Each 1% of volume changes a by 0.16%, b by 0.27% and c by 0.56%.", "The r²SCAN gap changes by −44 meV when squeezed and by +32 meV when stretched. Those make no single slope, as the bottom of the conduction bands moves to another k-point when squeezed. The squeezed side alone gives a dE/d ln V of 2.19 eV and the stretched side 1.59, and neither counts as a result.", "The least direct gap changes by −22 meV when squeezed and by +26 meV when stretched, so its dE/d ln V is 1.21 eV and its dE/dP is −26.7 meV per GPa.", "The integral of the spin density's size, which is 0.94 μB per atom, changes by −0.37% when squeezed and by +0.35% when stretched, so d ln m/d ln V is 0.18.", "The remaining notes are on the crystal's structure and ground state.", "In its magnetic order, a distortion shifts atoms by up to 0.02 Å, which is averaged out in the structure that is given.", "Without a U, the gap in r²SCAN of a compound with moments on an open d shell can be several times too narrow."]}, "run_times": {"this_property": ["r²SCAN relaxation in a fixed cell, 7 runs (32 atoms, 72 k-points, spin-polarised): from 2.4 min (4 steps) to 7.2 min (6 steps) on 16 vCPUs, summing to 35 min.", "r²SCAN single point with band energies, 3 runs (32 atoms, 72 k-points, spin-polarised): from 94 s (bands at 40 k-points) to 98 s (bands at 41 k-points) on 16 vCPUs (Intel Xeon), summing to 4.8 min.", "Together these used 11 vCPU-hours."]}}